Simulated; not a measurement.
{"formula": "Gd2Au2Sn", "space_group": "P4/mbm", "property": "surface energy and work function", "of": {"face": "(1 1 0)", "terminations": ["2 Sn, with Gd at 0.88 Å beneath it as cut", "Gd, with Au at 0.51 Å beneath it as cut"]}, "method": {"name": "r²SCAN on a slab", "program": "dft", "known_error": "In our r²SCAN tests on four faces of Fe and Ni, work functions were 0.25 to 1.0 eV too low, and Fe's mean surface energy matched measurement; other magnets' are untested."}, "notes": ["The slab was started in the crystal's magnetic order, and no other was tried at the face.", "The surface stress is rough: in our test on one face of a metal, it went from 0.8 to 1.9 N/m with the mesh and the thickness.", "The moments are sizes, for each element's outermost atoms, however deep those lie. Each is within a sphere whose radius is about 0.4 of its atom's shortest bond, so a change in that bond at the face changes the value by that alone.", "The cut breaks 18.7 Gd–Sn (3.49 to 3.51 Å), 9.3 Au–Sn (3.11 to 3.13 Å) and 9.3 Gd–Au (2.96 Å) bonds per nm², for the two new faces together.", "The slab's two sides differ, so its energy and stress are their means, and any pair of numbers is in the order of the terminations.", "The slab is bare and stoichiometric. A learned potential (PET-OMat, with Tb for Gd) chose its cut and starting positions, from which r²SCAN relaxed it, with its middle held. A reconstruction may have been missed, and no other thickness was tried.", "The values leave out spin–orbit coupling.", "The remaining notes are on the crystal's structure and ground state.", "r²SCAN can choose the wrong magnetic order in a metal."], "caution": "The crystal's structure or ground state is in some doubt; see the notes after the results.", "values": {"mean_surface_energy_J_per_m2": 1.15, "work_function_eV": [4.38, 3.28], "mean_tensile_surface_stress_averaged_over_directions_N_per_m": 1.0, "outer_atoms_move_out_from_slab_middle_A": [{"Sn": -0.28}, {"Gd": -0.21}], "moment_within_spheres_of_topmost_atoms_μB": [{"Gd": 7.13}, {"Gd": 7.14}], "their_moment_within_spheres_in_the_crystal_μB": [{"Gd": 7.09}, {"Gd": 7.09}]}, "structure": {"cell": {"a": 7.917, "c": 3.83}, "sites": [["Gd", "4g", 0.1717, 0.6717, 0], ["Au", "4h", 0.3736, 0.8736, 0.5], ["Sn", "2b", 0, 0, 0.5]], "relaxed_in": "r²SCAN", "starting_structure": "a calculated one from the Materials Project", "slab": {"atoms": 40, "thickness_A": 11.2, "surface_cell": {"a": 7.66, "b": 11.2, "gamma": 90.0}}}, "ground_state": {"method": "r²SCAN", "program": "dft", "energy_above_hull_meV_per_atom": 35, "magnetic_order": "antiferromagnetic"}, "notes_on_the_results": {"notes": ["Another cut of this face gives 1.15 J/m², as the mean of its two sides.", "Another cut of this face gives 1.13 J/m².", "The remaining notes are on the crystal's structure and ground state.", "In its magnetic order, a distortion shifts atoms by up to 0.01 Å, which is averaged out in the structure that is given."]}, "run_times": {"this_property": ["The learned potential PET-OMat, first guess at the structure, which DFT may not use (20 atoms): 14 s on 4 vCPUs (AMD EPYC).", "The learned potential PET-OMat, screening and relaxations of candidate slabs, 3 runs (at most 96 atoms): from 1.8 min (1 face) to 4.3 min (8 faces) on 16 vCPUs (AMD EPYC), summing to 8.1 min.", "r²SCAN relaxation in a fixed cell, 5 runs (spin-polarised, cell with vacuum): from 5.5 min (40 atoms, 20 k-points, 6 steps) to 21 min (80 atoms, 15 k-points, 6 steps) on 16 vCPUs (Intel Xeon), summing to 56 min.", "r²SCAN relaxation in a fixed cell (80 atoms, 10 k-points, spin-polarised, cell with vacuum, 5 steps): 18 min on 32 vCPUs (Intel Xeon).", "r²SCAN single point, 10 runs (spin-polarised): from 2.8 min (20 atoms, 576 k-points) to 14 min (40 atoms, 252 k-points) on 16 vCPUs, summing to 80 min.", "r²SCAN single point (80 atoms, 24 k-points, spin-polarised, cell with vacuum): 15 min on 32 vCPUs (Intel Xeon).", "Together these used 56 vCPU-hours.", "These runs were for 6 cuts of its faces together."]}}